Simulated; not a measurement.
{"formula": "GeB3", "space_group": "Imma", "property": "large polarons", "method": {"name": "r²SCAN, by Fröhlich's model and Feynman's solution of it, from the band masses, the Born charges and the vibrations at Γ", "program": "dft", "known_error": "In our tests on six simple semiconductors and halides, the electrons' coupling lay within 20% of the value that follows from measurements in five (listed by Devreese, arXiv:cond-mat/0004497) and was half of it in CuCl (whose measured phonon we took from memory), and holes, edges of d or f bands and compounds of Pb, Bi or Po weren't tested."}, "notes": ["Masses are in electron masses, at the polar phonons' energy from each band edge, and α is the Fröhlich coupling. The model leaves out short-range forces, which can trap a carrier whatever its α.", "Here k is in the reciprocal vectors of the cell that is given.", "The remaining notes are on the crystal's structure and ground state.", "The gap in r²SCAN is typically 20 to 30% too narrow, by our tests."], "structure": {"cell": {"a": 8.471, "b": 12.801, "c": 6.273}, "sites": [["Ge", "8h", 0, 0.1521, 0.0037], ["Ge", "8i", 0.2262, 0.25, 0.5595], ["B", "8h", 0, 0.0673, 0.7254], ["B", "8h", 0, 0.072, 0.2803], ["B", "16j", 0.1086, 0.1099, 0.5031], ["B", "16j", 0.1749, 0.0015, 0.3449]], "relaxed_in": "r²SCAN", "starting_structure": "a guess, made by putting other elements into another crystal's structure, and relaxing or resizing it with learned potentials"}, "values": {"electron_frohlich_coupling": 0.199, "electron_polaron_binding_meV": 6.7, "electron_polaron_mass_m_e": 0.55, "hole_frohlich_coupling": null, "hole_polaron_binding_meV": null, "hole_polaron_mass_m_e": null, "mean_longitudinal_polar_phonon_meV": 34}, "ground_state": {"method": "r²SCAN", "program": "dft", "energy_above_hull_meV_per_atom": 0, "magnetic_order": "none"}, "notes_on_the_results": {"notes": ["ε∞ is 10.39 and ε₀ is 11.8, and 1/ε∞ − 1/ε₀, as a mean over directions, is 0.0110. The longitudinal polar modes that screen most lie between 15 and 112 meV. One mean stands for them only roughly.", "Electrons, at a point near k = (0, 0.41, 0): the conductivity mass is 0.53, and α uses ⟨√m⟩² = 0.66. Summed over the polar modes, α is 0.20, and with a mean phonon of 34 meV the length √(ħ/2mω) is 13.1 Å. The polaron is bound by 6.7 meV, and its mass is 0.55. With the band's anisotropy, the coupling is taken to add to the polaron's mass as α = 0.25 would in a round band. By direction and band, the masses run from about 0.25 to 2.4 or more, so one mass stands for them only roughly.", "Holes, at a point near k = (0, 0.52, 0): the conductivity mass is 0.75, and α uses ⟨√m⟩² = 0.81. Summed over the polar modes, α is 0.21, and with a mean phonon of 34 meV the length √(ħ/2mω) is 11.9 Å. The polaron is bound by 7.2 meV, and its mass is 0.77. By direction and band, the masses run from about 0.44 to 1.4 or more, so one mass stands for them only roughly. None of these numbers for the holes counts as a value, since in r²SCAN another valley at a point near k = (0.5, 0.3, 0.5), or a flat stretch of the band, lies within 0.05 eV of their edge, and the model leaves that out."]}, "run_times": {"this_property": ["r²SCAN DFPT Γ-point phonons, permittivity and Born charges with their ground state (32 atoms, 72 k-points, further k-points of its own for the field's response): 70 s on 16 vCPUs (AMD EPYC).", "r²SCAN single point with band energies, 5 runs (32 atoms, 32 k-points): from 10 s (bands at 15 k-points) to 23 s (bands at 98 k-points) on 16 vCPUs, summing to 71 s.", "Together these used 38 vCPU-minutes."]}}